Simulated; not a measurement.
{"formula": "CaCN2", "space_group": "R-3m", "property": "quasiparticle band gap", "method": {"name": "G₀W₀ from r²SCAN, without phonons or spin–orbit coupling", "program": "dft", "known_error": "In our tests on 44 semiconductors without heavy atoms, none an oxide, G₀W₀ from r²SCAN missed the measured band gap by 0.15 eV on average, and was more often too wide."}, "notes": ["Excitons absorb light below this gap: by some tens of meV in a covalent semiconductor, by up to several tenths of an eV in an oxide, and by 1 to 4 eV where molecular ions or separate groups, such as NO₂⁻ or VO₄³⁻, hold them.", "The DFT code gives the quasiparticle levels, and our own scripts extrapolate them in plane waves and k-points and interpolate them onto a denser mesh of k-points.", "Coordinates of k are in the reciprocal axes of the conventional cell."], "values": {"band_gap_eV": 5.93, "gap_type": "indirect", "valence_top_at": "zone-boundary point k = (0, 0, 1.5)", "conduction_bottom_at": "Γ", "least_direct_gap_eV": 6.61, "least_direct_gap_at": "near k = (0, 0, 1)", "numerical_error_eV": 0.07, "quasiparticle_weight_at_valence_top": 0.8, "quasiparticle_weight_at_conduction_bottom": 0.86, "gap_between_the_same_states_in_r²SCAN_eV": 3.99, "gap_between_the_same_states_with_bare_exchange_eV": 11.4}, "structure": {"cell": {"a": 3.683, "c": 14.795}, "sites": [["Ca", "3a", 0, 0, 0], ["C", "3b", 0, 0, 0.5], ["N", "6c", 0, 0, 0.417]], "relaxed_in": "r²SCAN", "starting_structure": "a measured one from the Crystallography Open Database"}, "ground_state": {"method": "r²SCAN", "program": "dft", "energy_above_hull_meV_per_atom": 0, "band_gap_eV": 3.99, "magnetic_order": "none"}, "notes_on_the_results": {"notes": ["On 128 k-points, with the screening and the empty bands cut off at 100 eV, G₀W₀'s gap is an unconverged 5.46 eV. Extrapolating the mesh, from 64 and 128 points, changes that by −0.01 eV. Extrapolating the basis, by runs with harder PAW files and cutoffs of up to 400 eV on a coarser mesh, and by a remainder that is fitted to higher cutoffs in small cells, changes it by +0.48 eV. The numerical error is about ±0.07 eV, mostly from the basis."]}, "run_times": {"this_property": ["G₀W₀@r²SCAN quasiparticle energies with their ground state, 6 runs (4 atoms): from 6 s (16 k-points, 144 bands, 100 eV screening cutoff) to 23 s (16 k-points, 1,064 bands, 400 eV screening cutoff) on 4 vCPUs (AMD EPYC), summing to 66 s.", "r²SCAN single point with band energies (4 atoms, 196 k-points, bands at 21 k-points): 5 s on 4 vCPUs (AMD EPYC).", "Together these used 4.7 vCPU-minutes."]}}